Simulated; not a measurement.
{"material": "amorphous Ge₂₄Sb₁₉Se₄₄S₁₃", "family": "infrared chalcogenide glasses", "design": {"base": "Se", "second": "Ge", "second_percent": 24, "third": "S", "third_percent": 13, "fourth": "Sb", "fourth_percent": 19}, "nominal_atomic_percent": {"Ge": 24.0, "S": 13.0, "Sb": 19.0, "Se": 44.0}, "method": "A learned potential (a NEP) cooled 6 melts of about 100 atoms (starting temperature 1200 K) at 0.7 K/ps, under 0.3 GPa, and another, PET-MAD, annealed them. r²SCAN+rVV10 then relaxed each glass's atoms and volume at 0 K. The melts were cooled under a load, which was chosen to bring six trial glasses near their measured densities. So fast a quench leaves more disorder than a real glass has, and the composition may really crystallise or unmix. VASP then calculated the cells in r²SCAN+rVV10 at one k-point, without spin. A learned potential proposes how the ions follow a strain or a field, and directions in which it slides are pinned. That can leave one cell's modulus a fifth too high. The moduli are Voigt's averages, an upper bound. Neighbours are counted within 0.4 Å of the sum of their covalent radii but not across four-membered rings, and their means are over the atoms. The mean bond length averages each kind of bond's median. The formation energy is from the elements' crystals and molecules, with no correction. The electrons' responses are plain r²SCAN's. The spectrum is of independent electrons on a finer mesh, with the empty bands raised by HSE06's shift. Tauc's line is fitted where α is 100,000 to 400,000 per cm. The index is at 1550 nm, from that spectrum alone. The index leaves out the defects' absorption, below the Tauc gap or under 0.25 eV in r²SCAN. A nearly gapless cell's index can be a fifth from the others'.", "check_against_measurements": {"summary": "Against measurements on chalcogenide films and glasses, this method's mean error, and its root-mean-square error in a change, were: density 3% low and 4% (32 cases, and 1 with no value); Young's modulus 14% low and 20% (32 cases); index 7% high and 11% (18 cases); dielectric constant κ 4% high and 24% (8 cases, and 2 with no value); Tauc gap 22% low and 29% (27 cases). Over amorphous materials of all sorts, they were 1% high and 2% for 50 bond lengths, and 1% high and 13% for 53 coordination numbers. Between like materials the Tauc gap did no better than predicting no change. There were too few cases to judge dielectric constant κ. No formation energy or thermal conductivity was compared.", "properties": {"density": {"bar": "met", "least_change_taken_as_resolved": "10%"}, "Young's modulus": {"bar": "missed, with an error in a change of 20%, against a bar of 13% and 44% for predicting no change", "least_change_taken_as_resolved": "22%"}, "refractive index": {"bar": "missed, with an error in a change of 11%, against a bar of 3.5% and 22% for predicting no change", "least_change_taken_as_resolved": "13%"}, "mean bond length": {"bar": "missed, with an error in a change of 2.7% among films, against a bar of 2% and 22% for predicting no change", "least_change_taken_as_resolved": "4%"}, "mean coordination number": {"bar": "missed, with an error in a change of 13% (15% among films), against a bar of 10% and 69% for predicting no change", "least_change_taken_as_resolved": "17%"}}, "failed": {"Tauc gap, between like materials": "an error in a change of 29%, against a bar of 9% and 24% for predicting no change"}}, "remarks": ["Tauc's line is fitted to the cells' mean r²SCAN spectrum of independent electrons, raised by that much, where α is 100,000 to 400,000 cm⁻¹."], "density_g_per_cm3": {"mean": 4.572, "standard_error": 0.039, "cells": 6}, "youngs_modulus_gpa": {"mean": 21.743, "standard_error": 0.819, "cells": 6}, "refractive_index": {"mean": 2.969, "standard_error": 0.057, "cells": 4}, "static_dielectric_constant": {"mean": 15.399, "standard_error": 1.147, "cells": 4}, "tauc_gap_ev": {"mean": 1.337, "standard_error": 0.089, "cells": 4}, "mean_coordination": {"mean": 2.72, "standard_error": 0.014, "cells": 6}, "mean_bond_length_angstrom": {"mean": 2.482, "standard_error": 0.005, "cells": 6}, "formation_energy_ev_per_atom": {"mean": -0.179, "standard_error": 0.004, "cells": 6}, "neighbours": {"Ge": {"Ge": {"number": 0.292, "median_distance_angstrom": 2.552}, "S": {"number": 0.833, "median_distance_angstrom": 2.256}, "Sb": {"number": 0.167, "median_distance_angstrom": 2.717}, "Se": {"number": 2.424, "median_distance_angstrom": 2.4}}, "S": {"Ge": {"number": 1.538, "median_distance_angstrom": 2.256}, "Sb": {"number": 0.628, "median_distance_angstrom": 2.485}}, "Sb": {"Ge": {"number": 0.211, "median_distance_angstrom": 2.717}, "S": {"number": 0.43, "median_distance_angstrom": 2.485}, "Sb": {"number": 0.491, "median_distance_angstrom": 2.946}, "Se": {"number": 1.974, "median_distance_angstrom": 2.64}}, "Se": {"Ge": {"number": 1.322, "median_distance_angstrom": 2.4}, "Sb": {"number": 0.852, "median_distance_angstrom": 2.64}}}, "spectrum": {"note": "Near and below the gap it includes the defect states that so fast a quench leaves.", "photon_energy_ev": [0.3, 0.8, 1.3, 1.8, 2.3, 2.8, 3.3, 3.8, 4.3], "epsilon_2": [0.0, 0.001, 0.893, 1.805, 4.538, 7.085, 8.868, 9.705, 10.101]}, "notes_on_the_results": {"remarks": ["HSE06's highest filled and lowest empty levels at Γ, which may be a defect's, lie 1.48, 0.92, 1.59, 1.27 eV apart in the cells. It puts the six levels on each side of the gap 0.43 eV further apart, on average, than r²SCAN does.", "The cells' own indices are 2.961, 2.994, 2.821, 3.096, and those cells' mean density is 4.545 g/cm³."]}, "run_times": ["melt and quench on a learned NEP in LAMMPS, and an anneal on PET-MAD-S 1.6, 6 runs (97 to 103 atoms): 699 to 1,122 s each on 4 vCPUs (AMD EPYC, Intel Xeon).", "r²SCAN+rVV10 relaxation in VASP, 6 runs (97 to 103 atoms): 820 to 1,772 s each on 16 vCPUs (AMD EPYC, Intel Xeon).", "r²SCAN response to a field in VASP, 4 runs (97 to 103 atoms): 961 to 1,922 s each on 16 vCPUs (AMD EPYC, Intel Xeon).", "r²SCAN+rVV10 force constants in VASP, 4 runs (97 to 103 atoms): 465 to 779 s each on 16 vCPUs (AMD EPYC).", "r²SCAN+rVV10 elastic constants in VASP, 6 runs (97 to 103 atoms): 582 to 1,053 s each on 16 vCPUs (AMD EPYC, Intel Xeon).", "HSE06 levels in VASP, 4 runs (97 to 103 atoms): 128 to 202 s each on 16 vCPUs (Intel Xeon).", "r²SCAN optical spectrum in VASP, 4 runs (97 to 103 atoms): 528 to 968 s each on 16 vCPUs (AMD EPYC, Intel Xeon)."]}